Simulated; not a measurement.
{"formula": "Y2As4O9", "space_group": "P-1", "property": "band gap under pressure", "method": {"name": "r²SCAN, from cells of slightly less and more volume with the shape and atoms relaxed, at 0 K", "program": "dft", "known_error": "In our tests of r²SCAN on nine mostly stiff crystals without moments, the gap's dE/d ln V was on average 1.0 eV from the measured one and its dE/dP 7 meV per GPa, though a soft crystal's error per GPa can be many times that."}, "notes": ["The remaining notes are on the crystal's structure and ground state.", "The gap in r²SCAN is typically 20 to 30% too narrow, by our tests."], "caution": "Some of these results are doubtful; see the notes after them.", "structure": {"cell": {"a": 6.7, "b": 7.444, "c": 9.613, "alpha": 95.73, "beta": 104.07, "gamma": 104.51}, "sites": [["Y", "2i", 0.2224, 0.0318, 0.409], ["Y", "2i", 0.2565, 0.5594, 0.3813], ["As", "2i", 0.1849, 0.2714, 0.0715], ["As", "2i", 0.2433, 0.4177, 0.7112], ["As", "2i", 0.3077, 0.8525, 0.7047], ["As", "2i", 0.3212, 0.743, 0.0846], ["O", "2i", 0.014, 0.729, 0.3332], ["O", "2i", 0.1001, 0.829, 0.0004], ["O", "2i", 0.1249, 0.6041, 0.645], ["O", "2i", 0.1274, 0.966, 0.6232], ["O", "2i", 0.1774, 0.5156, 0.1223], ["O", "2i", 0.2189, 0.247, 0.2528], ["O", "2i", 0.3427, 0.3743, 0.559], ["O", "2i", 0.3745, 0.8426, 0.2644], ["O", "2i", 0.4103, 0.8296, 0.5505]], "relaxed_in": "r²SCAN", "starting_structure": "a guess, made by putting other elements into another crystal's structure, and relaxing or resizing it with learned potentials"}, "values": {"gap_slope_with_pressure_meV_per_GPa": -17.7, "gap_slope_with_log_volume_eV": 0.62, "least_direct_gap_slope_with_log_volume_eV": 2.72, "hydrostatic_bulk_modulus_GPa": 35.0}, "ground_state": {"method": "r²SCAN", "program": "dft", "energy_above_hull_meV_per_atom": 8, "band_gap_eV": 3.6, "magnetic_order": "none"}, "notes_on_the_results": {"notes": ["With 2% less and more volume (steps of 0.02 in ln V), and the shape and atoms relaxed, the pressure changes by +0.74 and −0.66 GPa, which is a bulk modulus of 35.0 GPa. Each 1% of volume changes a by 0.14%, b by 0.21% and c by 0.69%, and the angles too.", "The r²SCAN gap changes by −11 meV when squeezed and by +14 meV when stretched, so dE/d ln V is 0.62 eV and dE/dP is −17.7 meV per GPa.", "The least direct gap changes by −53 meV when squeezed and by +56 meV when stretched, so its dE/d ln V is 2.72 eV and its dE/dP is −77.8 meV per GPa.", "A slope of under 1 eV in the volume is within the method's error, so even its sign is unsure."]}, "run_times": {"this_property": ["r²SCAN relaxation in a fixed cell, 9 runs (30 atoms, 96 k-points): from 41 s (4 steps) to 95 s (7 steps) on 16 vCPUs (AMD EPYC), summing to 12 min.", "r²SCAN single point with band energies, 3 runs (30 atoms, 24 k-points): from 16 s (bands at 49 k-points) to 21 s (bands at 77 k-points) on 16 vCPUs (AMD EPYC), summing to 58 s.", "Together these used 3.4 vCPU-hours."]}}